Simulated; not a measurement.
{"formula": "Sc2Ir5AlSi2", "space_group": "P4/mbm", "property": "Mössbauer parameters", "of": {"nucleus": "193Ir"}, "method": {"name": "r²SCAN", "program": "dft", "known_error": "These runs use's own PAW data, which differ from the ground state's."}, "notes": ["Spin–orbit coupling is left out, which can move the gradients at and beside Ir. In our tests it moved some heavy elements' by next to nothing, and Bi's in Bi₂Se₃ by over half."], "structure": {"cell": {"a": 9.393, "c": 3.416}, "sites": [["Sc", "4g", 0.1734, 0.6734, 0], ["Ir", "2c", 0, 0.5, 0.5], ["Ir", "8j", 0.0697, 0.207, 0.5], ["Al", "2a", 0, 0, 0], ["Si", "4g", 0.3733, 0.8733, 0]], "relaxed_in": "r²SCAN", "starting_structure": "a calculated one from the Alexandria database"}, "values": {"sites": {"Ir1": {"isomer_shift_mm_per_s": 0.42, "quadrupole_splitting_mm_per_s": 2.77, "Vzz_1e21_V_per_m2": 16.9, "asymmetry": 0.62, "Vzz_axis": "along c"}, "Ir2": {"isomer_shift_mm_per_s": -0.05, "quadrupole_splitting_mm_per_s": 3.62, "Vzz_1e21_V_per_m2": 22.1, "asymmetry": 0.64, "Vzz_axis": "along c"}}, "mean_isomer_shift_mm_per_s": 0.04}, "ground_state": {"method": "r²SCAN", "program": "dft", "energy_above_hull_meV_per_atom": 45, "magnetic_order": "none"}, "notes_on_the_results": {"notes": ["The parameters are for atoms at rest. Velocities are for the γ ray of 73 keV. The splitting has the sign of eQVzz, for the ground level's tabulated quadrupole moment Q of +751 mb (Stone, IAEA, INDC(NDS)-0833, 2021). A site's number counts its element's sites in the structure's order.", "By Löwdin's projections in the DFT code, Ir1's d orbitals hold 8.12 electrons, and dxy + dx²−y² − (dxz + dyz)/2 − dz² is −0.05, with z along the axis of Vzz; Ir2's d orbitals hold 8.11 electrons, and dxy + dx²−y² − (dxz + dyz)/2 − dz² is −0.03, with z along the axis of Vzz. These counts move charge from anions to cations, so they compare only between sites with like neighbours, and to about 0.03 electron. A positive imbalance makes Vzz more positive, but uneven p orbitals, which aren't counted, often outweigh it.", "The isomer shift is against Ir metal, from the density at the nucleus by a straight line that is fitted to the measured shifts of 7 sites. So few sites make the known error itself unsure, and five of them are complex ions, which we calculated in salts of our own choice."]}, "run_times": {"this_property": ["r²SCAN single point with electric field gradients (20 atoms, 600 k-points): 2.4 min on 4 vCPUs (Intel Xeon).", "r²SCAN single point with electric field gradients on a coarser k-mesh as a check (20 atoms, 288 k-points): 97 s on 4 vCPUs (Intel Xeon).", "r²SCAN single point (20 atoms, 288 k-points): 16 s on 16 vCPUs (AMD EPYC).", "Together these used 20 vCPU-minutes."]}}